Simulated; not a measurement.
{"formula": "Li3N", "space_group": "P6/mmm", "property": "relaxed structure and ground state", "method": {"name": "RPBE", "program": "dft", "in_general": "The crystal is relaxed with density functional theory in a plane-wave PAW code, using RPBE, a GGA functional, with spin. DFT starts from a learned potential's guess (PET-MAD or PET-OMat) where that lies near the starting structure, and from the starting structure too where the guess goes far. A few collinear magnetic orders are tried wherever a moment survives, and the relaxation keeps the starting symmetry unless such an order lowers it. All this is at 0 K, for perfectly ordered crystals, without zero-point energy, spin–orbit coupling, a Hubbard U or long-range dispersion forces."}, "values": {"volume_Å3_per_atom": 11.49, "density_g_per_cm3": 1.26, "formation_energy_eV_per_atom": -0.283, "band_gap_eV": 0.96, "least_direct_gap_eV": 1.16, "magnetic_order": "none"}, "structure": {"cell": {"a": 3.685, "c": 3.909}, "sites": [["Li", "1a", 0, 0, 0], ["Li", "2d", "1/3", "2/3", 0.5], ["N", "1b", 0, 0, 0.5]], "relaxed_in": "RPBE", "starting_structure": "a measured one from the Crystallography Open Database", "before_relaxation": {"space_group": "P6/mmm", "cell": {"a": 3.677, "c": 3.88}, "sites": [["Li", "1a", 0, 0, 0], ["Li", "2d", "1/3", "2/3", 0.5], ["N", "1b", 0, 0, 0.5]]}}, "measured": ["Measured at an unlisted temperature: a = 3.677 Å and c = 3.880 Å (Cabana et al., Inorganic Chemistry, 2004; COD 4311893). The relaxed volume is 1.2% larger."], "notes_on_the_results": {"notes": ["Relaxed Li₃N: space group P6/mmm, 4 atoms in the primitive cell, 11.49 Å³ per atom, 1.26 g/cm³", "Neighbours: Li1 has 2 N at 1.95 Å (180° apart). Li2 has 3 Li at 2.13 Å and 3 N at 2.13 Å. N has 8 Li (2 at 1.95 and 6 at 2.13 Å) [NLi₈ hexagonal bipyramid].", "Formation energy: −0.283 eV per atom, from bcc Li (space group Im-3m) and N₂ molecules.", "Magnetism: no moments survive from a start with parallel spins.", "Band gap (RPBE): 0.96 eV, indirect, from A to Γ. The least direct gap is 1.16 eV, at Γ."]}, "run_times": {"this_calculation": ["RPBE single point, 2 runs (4 atoms): 1 s (10×10×10 k-mesh) and 2 s (294 k-points, spin-polarised) on 4 vCPUs (AMD EPYC).", "RPBE relaxation, 2 runs (4 atoms): 2 s (8×8×8 k-mesh, 2 steps) and 3 s (294 k-points, 5 steps) on 4 vCPUs (AMD EPYC).", "RPBE single point with band energies, 2 runs (4 atoms, 648 k-points): 2 s (bands at 6 k-points) and 3 s (bands at 228 k-points) on 4 vCPUs (AMD EPYC).", "Together these used 52 vCPU-seconds."]}}